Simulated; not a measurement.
{"formula": "GePS", "space_group": "Pnna", "property": "lattice thermal conductivity", "of": {"temperature_K": 300}, "method": {"name": "the phonons' Boltzmann equation with three-phonon, four-phonon and isotope scattering, and wave-like tunnelling between branches, on forces from r²SCAN+rVV10", "program": "The DFT code, phono3py 4.13 and FourPhonon 1.3, with our own scripts for the force constants", "known_error": "In our test of r²SCAN+rVV10 near 300 K on 14 crystals of layers or chains, and none of molecules, it was typically a factor of 1.4 from the measured value, and mostly too high."}, "notes": ["The crystal is taken as perfectly ordered, and any mixing of its elements on one kind of site, as in a solid solution, would usually lower the conductivity, and greatly if their masses differ widely.", "The conductivity is a mean over directions, for the perfect lattice as it is at 0 K, whether or not that survives to this temperature.", "The force constants were fitted to the forces in 58 randomly displaced supercells, with Born charges found by perturbation theory with r²SCAN.", "Across weak bonds the value is the least sure: in three layered crystals, other random supercells moved it by 11 to 24%, and the ratio of the best direction to the worst by up to 37%.", "The strongest bonds set the cubic forces' share, which says little of a loosely held atom.", "The carriers' medians are weighted by the heat that each mode carries, and that of the free path needn't be the product of the other two. These medians follow whichever modes still carry the heat, so more scattering can raise them.", "The carriers' speed along a direction is only its part that way, and the figures that name no direction are of the mean.", "Branches are counted from the lowest at each wavevector.", "The phonons' mesh has 275 wavevectors, and a listed mode's share of the heat is that of all its equivalent wavevectors together. The modes nearest Γ also stand for the longer waves that the mesh misses, so their shares, and those of the lowest frequencies, depend on the mesh.", "Tunnelling between branches is in the conductivity, and is left out of the shares of the heat and of the medians.", "An element's sites are numbered in the order in which the structure lists them.", "Wavevectors q are in the reciprocal axes of the conventional cell.", "The remaining notes are on the crystal's structure and ground state.", "The gap in r²SCAN+rVV10 is typically 20 to 30% too narrow, by our tests."], "structure": {"cell": {"a": 4.857, "b": 9.742, "c": 11.387}, "sites": [["Ge", "4c", 0.25, 0, 0.2337], ["Ge", "4d", 0.701, 0.25, 0.25], ["P", "8e", 0.0892, 0.5808, 0.8665], ["S", "8e", 0.0759, 0.6569, 0.3862]], "relaxed_in": "r²SCAN+rVV10", "starting_structure": "a guess, made by putting other elements into another crystal's structure, and relaxing or resizing it with learned potentials"}, "values": {"conductivity_W_per_m_K": 7.9, "conductivity_by_axis_W_per_m_K": {"a": 10, "b": 12, "c": 1.3}, "isotopically_pure_conductivity_W_per_m_K": 8.2, "conductivity_in_100_nm_grains_W_per_m_K": 4.4, "conductivity_by_axis_within_one_100_nm_grain_W_per_m_K": {"a": 5.8, "b": 6.8, "c": 0.65}, "frequency_below_which_heat_is_carried_in_100_nm_grains_cm-1": {"50%": 64, "90%": 164}, "percent_of_heat_by_the_lowest_three_branches_in_100_nm_grains": 31, "lattice_thermal_diffusivity_mm2_per_s": 4.9, "isochoric_heat_capacity_MJ_per_m3_K": 1.61, "heat_carriers": {"median_free_path_nm": 70, "median_speed_km_per_s": 2.6, "median_lifetime_ps": 24, "percent_of_heat_capacity_that_carries_half_the_heat": 1.3}, "heat_carriers_along_the_best_direction": {"median_speed_km_per_s": 2.5, "median_lifetime_ps": 23, "percent_of_heat_capacity_that_carries_half_the_heat": 0.83}, "heat_carriers_along_the_worst_direction": {"median_speed_km_per_s": 1.3, "median_lifetime_ps": 44, "percent_of_heat_capacity_that_carries_half_the_heat": 0.14}, "frequency_below_which_heat_is_carried_cm-1": {"50%": 54, "90%": 121}, "percent_of_heat_by_frequency_cm-1": {"0 to 40": 34, "40 to 60": 26, "60 to 80": 23, "80 to 100": 5, "100 to 120": 2, "120 to 140": 2, "140 to 160": 2, "160 to 180": 3, "over 180": 4}, "percent_of_heat_by_branch": {"1": 9, "2": 17, "3": 19, "4": 5, "5": 11, "6": 6, "7 to 72": 32}, "modes_that_carry_the_most_heat": [{"branch": 3, "at": "q = (0, 1/5, 0)", "equivalent_wavevectors": 2, "frequency_cm-1": 34, "speed_km_per_s": 4.9, "lifetime_ps": 100, "percent_of_heat": 3.8}, {"branch": 3, "at": "q = (1/11, 0, 0)", "equivalent_wavevectors": 2, "frequency_cm-1": 32, "speed_km_per_s": 4.9, "lifetime_ps": 110, "percent_of_heat": 3.6}, {"branch": 3, "at": "q = (0, 1/5, 1/5)", "equivalent_wavevectors": 4, "frequency_cm-1": 37, "speed_km_per_s": 4.5, "lifetime_ps": 69, "percent_of_heat": 3.4}, {"branch": 5, "at": "q = (1/11, 1/5, 1/5)", "equivalent_wavevectors": 8, "frequency_cm-1": 55, "speed_km_per_s": 4.6, "lifetime_ps": 28, "percent_of_heat": 2.5}, {"branch": 3, "at": "q = (1/11, 0, 1/5)", "equivalent_wavevectors": 4, "frequency_cm-1": 35, "speed_km_per_s": 4.3, "lifetime_ps": 56, "percent_of_heat": 2.4}, {"branch": 2, "at": "q = (1/11, 1/5, 0)", "equivalent_wavevectors": 4, "frequency_cm-1": 24, "speed_km_per_s": 2.6, "lifetime_ps": 140, "percent_of_heat": 2.2}, {"branch": 2, "at": "q = (1/11, 0, 1/5)", "equivalent_wavevectors": 4, "frequency_cm-1": 28, "speed_km_per_s": 3.7, "lifetime_ps": 61, "percent_of_heat": 1.9}, {"branch": 2, "at": "q = (1/11, 1/5, 1/5)", "equivalent_wavevectors": 8, "frequency_cm-1": 26, "speed_km_per_s": 2.4, "lifetime_ps": 68, "percent_of_heat": 1.6}], "heat_capacity_weighted_anharmonic_linewidth_percent_of_frequency": 0.65, "cubic_forces_at_classical_thermal_displacements_percent_of_harmonic": 15, "four_phonon_percent_of_heat_carrying_phonons_scattering": 10, "tunnelling_percent_of_conductivity": 2}, "ground_state": {"method": "r²SCAN+rVV10", "program": "dft", "energy_above_hull_meV_per_atom": 0, "magnetic_order": "none"}, "notes_on_the_results": {"notes": ["The conductivity would be 13% higher without four-phonon scattering, and 3% lower in the relaxation-time approximation.", "Our own correction for the longest sound waves, which phono3py's mesh samples poorly, gives 12% of the conductivity.", "The grains' walls are taken to scatter every phonon. The conductivity in grains includes 0.15 W/(m K) of tunnelling, which was calculated again with the walls' scattering added to the modes' widths. The values by axis within one grain include tunnelling.", "By the fitted force constants, the lowest optical mode at Γ is 34 cm⁻¹, moving the atoms mostly along b, with 55% of its kinetic energy on Ge (28% on Ge2 and 26% on Ge1), 31% on S and 15% on P; and the lowest mode of the waves that double the cell, at q = (0, 0, 1/2), is 22 cm⁻¹, with 55% of its kinetic energy on Ge (28% on Ge2 and 27% on Ge1), 24% on S and 21% on P. Under 40 cm⁻¹ the fit can be off by tens of cm⁻¹, and can hide a weak instability. A mode can be low because its atoms are heavy, so these shares needn't show which atom is held most loosely.", "A separate calculation of its harmonic spectrum, by frozen waves, found no imaginary mode at its own wavevectors."]}, "run_times": {"this_property": ["Drawing of randomly displaced supercells: 2 s on 4 vCPUs (Intel Xeon).", "r²SCAN+rVV10 single point, 62 runs: from 14 s (96 atoms, 4 k-points) to 41 s (120 atoms, 6 k-points) on 16 vCPUs, summing to 23 min.", "r²SCAN DFPT permittivity and Born charges with their ground state (24 atoms, 36 k-points, further k-points of its own for the field's response): 30 s on 16 vCPUs (AMD EPYC).", "phono3py and FourPhonon, phonon Boltzmann transport with three-phonon scattering and randomly sampled four-phonon processes, after a fit of force constants to given forces (24 atoms, 275 three-phonon q-points): 4.0 min on 16 vCPUs (Intel Xeon).", "Together these used 7.3 vCPU-hours."]}}